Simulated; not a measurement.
{"formula": "Cu2BeBr4", "space_group": "I-42m", "property": "refractive index and optical absorption", "method": {"name": "r²SCAN by independent particles, moved to HSE06's gap, without excitons, local fields, phonons or spin–orbit coupling", "program": "dft", "known_error": "In our tests on 54 crystals with direct gaps over 1.2 eV, it missed the refractive index measured below the gap by 3% on average, while Abbe numbers were about a quarter too high, and absorption near the edge was often only half the measured."}, "notes": ["The onsets share the error of HSE06's gap. In our tests on 80 compounds of Cu or Ag, HSE06 missed the measured gap by 0.35 eV on average, and was usually too narrow.", "The remaining notes are on the crystal's structure and ground state.", "r²SCAN binds monovalent Cu in halides too weakly against divalent Cu and the metal, by 0.3 to 0.5 eV for each Cu atom in our tests against measurement. So it makes the real CuCl, CuBr and CuI unstable, and halides with less Cu too stable.", "r²SCAN puts Cu's and Ag's filled d levels too high, so such a compound's gap is typically 1 to 2 eV too narrow, and can close."], "structure": {"cell": {"a": 5.667, "c": 10.38}, "sites": [["Cu", "4d", 0, 0.5, 0.25], ["Be", "2a", 0, 0, 0], ["Br", "8i", 0.2298, 0.2298, 0.1157]], "relaxed_in": "r²SCAN", "starting_structure": "a calculated one, made by putting other elements into a structure from the Materials Project or the Crystallography Open Database and relaxing it with the learned potential PET-OMat"}, "values": {"refractive_index_at_long_wavelengths": 1.94, "electronic_permittivity": 3.75, "refractive_index_at_589_nm": 1.98, "refractive_index_at_589_nm_by_polarisation": {"across c": 1.99, "along c": 1.97}, "birefringence_at_long_wavelengths": 0.01, "birefringence_at_589_nm": 0.012, "abbe_number": 28, "onset_of_direct_absorption_at_1_per_μm_eV": 3.68, "onset_above_band_gap_eV": 0.06, "onset_of_direct_absorption_at_10_per_μm_eV": 5.06, "direct_absorption_at_589_nm_per_μm": 0, "efficiency_of_an_ideal_solar_cell_0.5_μm_thick_by_direct_absorption_percent": 0.6}, "ground_state": {"method": "r²SCAN", "program": "dft", "energy_above_hull_meV_per_atom": 28, "magnetic_order": "none"}, "notes_on_the_results": {"notes": ["Every transition is moved up by 1.30 eV, which makes the least direct gap 3.62 eV, as in HSE06. That is also its band gap.", "The transition across r²SCAN's least direct gap, at Γ, is allowed: its Kane energy 2|p|²/m is 1.58 eV, as a mean over polarisations (2.4 across c and 0.00 along c). That is summed over the 2 transitions within about 0.03 eV of the lowest.", "Some polarisation reaches 1 per μm at 3.65 eV, and at 3.88 eV all of them do, a spread of 0.23 eV. By axis, it is first reached at 3.65 eV across c and 3.88 eV along c.", "Up to 11 eV, the mean ε₂, smoothed by 0.1 eV, has peaks of 2.0 at 5.5 eV, 2.9 at 7.1 eV and 6.9 at 9.7 eV."]}, "run_times": {"this_property": ["HSE06 single point with band energies (7 atoms, 75 k-points, bands at 4 k-points): 18 s on 16 vCPUs (Intel Xeon).", "r²SCAN single point with independent-particle optics (7 atoms, 5×5×5 k-mesh, 66 bands, k·p interpolation between the k-points): 20 s on 4 vCPUs (Intel Xeon).", "r²SCAN single point with independent-particle optics (7 atoms, 5×5×5 k-mesh, 1 k-point for the optics, 13 empty bands): 8 s on 4 vCPUs (Intel Xeon).", "Together these used 6.7 vCPU-minutes."]}}